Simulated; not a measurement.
{"formula": "LiLaO2", "space_group": "P2_1/c", "property": "lattice thermal conductivity", "of": {"temperature_K": 300}, "method": {"name": "the phonons' Boltzmann equation with three-phonon, four-phonon and isotope scattering, and wave-like tunnelling between branches, on forces from r²SCAN", "program": "The DFT code, phono3py 4.13 and FourPhonon 1.3, with our own scripts for the force constants", "known_error": "In our test of r²SCAN near 300 K on 7 crystals with such strongly damped phonons, it was typically a factor of 1.4 from the measured value, and mostly too low."}, "notes": ["The crystal is taken as perfectly ordered, and any mixing of its elements on one kind of site, as in a solid solution, would usually lower the conductivity, and greatly if their masses differ widely.", "The conductivity is a mean over directions, for the perfect lattice as it is at 0 K, whether or not that survives to this temperature.", "The force constants were fitted to the forces in 86 randomly displaced supercells, with Born charges found by perturbation theory with r²SCAN.", "The strongest bonds set the cubic forces' share, which says little of a loosely held atom.", "The carriers' medians are weighted by the heat that each mode carries, and that of the free path needn't be the product of the other two. These medians follow whichever modes still carry the heat, so more scattering can raise them.", "Branches are counted from the lowest at each wavevector.", "The phonons' mesh has 441 wavevectors, and a listed mode's share of the heat is that of all its equivalent wavevectors together. The modes nearest Γ also stand for the longer waves that the mesh misses, so their shares, and those of the lowest frequencies, depend on the mesh.", "Tunnelling between branches is in the conductivity, and is left out of the shares of the heat and of the medians.", "Wavevectors q are in the reciprocal axes of the conventional cell.", "The remaining notes are on the crystal's structure and ground state.", "The gap in r²SCAN is typically 20 to 30% too narrow, by our tests."], "caution": "Some of these results are doubtful; see the notes after them.", "structure": {"cell": {"a": 5.858, "b": 6.205, "c": 5.891, "beta": 101.9}, "sites": [["Li", "4e", 0.167, 0.1431, 0.1948], ["La", "4e", 0.298, 0.5709, 0.1988], ["O", "4e", 0.0748, 0.6293, 0.7979], ["O", "4e", 0.4072, 0.239, 0.9857]], "relaxed_in": "r²SCAN", "starting_structure": "a calculated one from the Materials Project"}, "values": {"conductivity_W_per_m_K": 2.6, "conductivity_by_axis_W_per_m_K": {"a": 2.8, "b": 2.4, "c": 2.6}, "principal_conductivities_W_per_m_K": [2.4, 2.5, 3.1], "isotopically_pure_conductivity_W_per_m_K": 2.7, "conductivity_in_100_nm_grains_W_per_m_K": 2.1, "conductivity_by_axis_within_one_100_nm_grain_W_per_m_K": {"a": 2.1, "b": 2.0, "c": 2.2}, "frequency_below_which_heat_is_carried_in_100_nm_grains_cm-1": {"50%": 64, "90%": 312}, "percent_of_heat_by_the_lowest_three_branches_in_100_nm_grains": 70, "lattice_thermal_diffusivity_mm2_per_s": 1.0, "isochoric_heat_capacity_MJ_per_m3_K": 2.6, "heat_carriers": {"median_free_path_nm": 18, "median_speed_km_per_s": 2.9, "median_lifetime_ps": 6.4, "percent_of_heat_capacity_that_carries_half_the_heat": 0.49}, "frequency_below_which_heat_is_carried_cm-1": {"50%": 53, "90%": 271}, "percent_of_heat_by_frequency_cm-1": {"0 to 50": 47, "50 to 100": 32, "100 to 150": 8, "150 to 200": 1, "200 to 250": 1, "250 to 300": 3, "300 to 350": 2, "350 to 400": 2, "over 400": 4}, "percent_of_heat_by_branch": {"1": 18, "2": 31, "3": 28, "4": 2, "5": 2, "6": 1, "7 to 48": 18}, "modes_that_carry_the_most_heat": [{"branch": 3, "at": "q = (1/9, 0, 0)", "equivalent_wavevectors": 2, "frequency_cm-1": 39, "speed_km_per_s": 6.0, "lifetime_ps": 25, "percent_of_heat": 5.6}, {"branch": 3, "at": "q = (0, 1/7, 0)", "equivalent_wavevectors": 2, "frequency_cm-1": 49, "speed_km_per_s": 6.1, "lifetime_ps": 15, "percent_of_heat": 4.8}, {"branch": 2, "at": "q = (0, 0, 1/7)", "equivalent_wavevectors": 2, "frequency_cm-1": 25, "speed_km_per_s": 3.4, "lifetime_ps": 32, "percent_of_heat": 3.2}, {"branch": 2, "at": "q = (1/9, 0, −1/7)", "equivalent_wavevectors": 2, "frequency_cm-1": 30, "speed_km_per_s": 3.6, "lifetime_ps": 30, "percent_of_heat": 3.1}, {"branch": 3, "at": "q = (1/9, 1/7, 0)", "equivalent_wavevectors": 4, "frequency_cm-1": 61, "speed_km_per_s": 5.7, "lifetime_ps": 7.2, "percent_of_heat": 3.1}, {"branch": 3, "at": "q = (0, 0, 1/7)", "equivalent_wavevectors": 2, "frequency_cm-1": 42, "speed_km_per_s": 5.0, "lifetime_ps": 13, "percent_of_heat": 2.9}, {"branch": 2, "at": "q = (1/9, 1/7, 0)", "equivalent_wavevectors": 4, "frequency_cm-1": 34, "speed_km_per_s": 3.3, "lifetime_ps": 18, "percent_of_heat": 2.6}, {"branch": 1, "at": "q = (1/9, 0, 0)", "equivalent_wavevectors": 2, "frequency_cm-1": 18, "speed_km_per_s": 2.7, "lifetime_ps": 43, "percent_of_heat": 2.0}], "heat_capacity_weighted_anharmonic_linewidth_percent_of_frequency": 6.5, "cubic_forces_at_classical_thermal_displacements_percent_of_harmonic": 15, "four_phonon_percent_of_heat_carrying_phonons_scattering": 10, "tunnelling_percent_of_conductivity": 21}, "ground_state": {"method": "r²SCAN", "program": "dft", "energy_above_hull_meV_per_atom": 10, "magnetic_order": "none"}, "notes_on_the_results": {"notes": ["The direction of the lowest principal value lies along b.", "The conductivity would be 9% higher without four-phonon scattering, and unchanged in the relaxation-time approximation.", "Our own correction for the longest sound waves, which phono3py's mesh samples poorly, gives 14% of the conductivity.", "The grains' walls are taken to scatter every phonon. The conductivity in grains includes 0.56 W/(m K) of tunnelling, which was calculated again with the walls' scattering added to the modes' widths. The values by axis within one grain include tunnelling.", "Tunnelling isn't calculated again for the mean values without four-phonon scattering and with one isotope of each element, but is held at 0.56 W/(m K).", "By the fitted force constants, the lowest optical mode at Γ is 100 cm⁻¹, moving the atoms mostly along a, with 96% of its kinetic energy on La; and the lowest mode of the waves that double the cell, at q = (1/2, 0, 0), is 60 cm⁻¹, moving the atoms mostly along c, with 86% of its kinetic energy on La and 10% on O. A mode can be low because its atoms are heavy, so these shares needn't show which atom is held most loosely.", "At 300 K its phonons are strongly damped. Heat then also shifts their frequencies, which is left out, and can change the value by a third or more.", "A separate calculation of its harmonic spectrum, by frozen waves, found no imaginary mode at its own wavevectors."]}, "run_times": {"this_property": ["Drawing of randomly displaced supercells: 2 s on 4 vCPUs (Intel Xeon).", "r²SCAN single point, 58 runs: from 7 s (80 atoms, 4 k-points) to 19 s (80 atoms, 9 k-points) on 16 vCPUs (AMD EPYC), summing to 11 min.", "r²SCAN single point, 32 runs: from 13 s (64 atoms, 2 k-points) to 25 s (64 atoms, 4 k-points) on 4 vCPUs (AMD EPYC), summing to 11 min.", "r²SCAN DFPT permittivity and Born charges with their ground state (16 atoms, 40 k-points, further k-points of its own for the field's response): 7 s on 16 vCPUs (AMD EPYC).", "phono3py and FourPhonon, phonon Boltzmann transport with three-phonon scattering and randomly sampled four-phonon processes, after a fit of force constants to given forces (16 atoms, 441 three-phonon q-points): 6.4 min on 16 vCPUs (AMD EPYC).", "Together these used 5.5 vCPU-hours."]}}